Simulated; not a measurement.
{"formula": "YIr2", "space_group": "Fd-3m", "property": "relaxed structure and ground state", "method": {"name": "LAK", "program": "VASP 6.6.1", "in_general": "The crystal is relaxed with density functional theory in VASP, a plane-wave PAW code, using LAK, a meta-GGA functional, with spin. DFT starts from a learned potential's guess (PET-MAD or PET-OMat) where that lies near the starting structure, and from the starting structure too where the guess goes far. A few collinear magnetic orders are tried wherever a moment survives, and the relaxation keeps the starting symmetry unless such an order lowers it. All this is at 0 K, for perfectly ordered crystals, without zero-point energy, spin–orbit coupling, a Hubbard U or long-range dispersion forces. VASP gives the energies, forces and stresses, and our own optimiser moves the atoms and the cell, with the stress corrected for the finite cutoff."}, "structure": {"origin_choice": 2, "cell": {"a": 7.608}, "sites": [["Y", "8a", 0.125, 0.125, 0.125], ["Ir", "16d", 0.5, 0.5, 0.5]], "relaxed_in": "LAK", "starting_structure": "a measured one from the Crystallography Open Database", "before_relaxation": {"space_group": "Fd-3m", "origin_choice": 2, "cell": {"a": 7.5}, "sites": [["Y", "8a", 0.125, 0.125, 0.125], ["Ir", "16d", 0.5, 0.5, 0.5]]}}, "values": {"volume_Å3_per_atom": 18.35, "density_g_per_cm3": 14.28, "formation_energy_eV_per_atom": -0.878, "band_gap_eV": 0.0, "magnetic_order": "none"}, "measured": ["Measured at an unlisted temperature: a = 7.500 Å (Compton and Matthias, Acta Crystallographica 12, 651, 1959; COD 2310885). The relaxed volume is 4.4% larger."], "notes_on_the_results": {"notes": ["Relaxed YIr₂: space group Fd-3m, 6 atoms in the primitive cell, 18.35 Å³ per atom, 14.28 g/cm³", "Neighbours: Y has 12 Ir at 3.15 Å and 4 Y at 3.29 Å. Ir has 6 Ir at 2.69 Å and 6 Y at 3.15 Å [icosahedron].", "Formation energy: −0.878 eV per atom, from hcp Y (space group P6_3/mmc, ferromagnetic in LAK, unlike the real metal) and fcc Ir (space group Fm-3m).", "Magnetism: no moments. No lower state came from starting with parallel spins.", "Band gap (LAK): none, so it is a metal. The density of states at the Fermi level, averaged over about 0.1 eV, is 0.56 per eV per atom."]}, "run_times": {"this_calculation": ["VASP, LAK single point, 4 runs (6 atoms): from 50 s (6×6×6 k-mesh, light settings) to 2.0 min (6×6×6 k-mesh, spin-polarised, light settings) on 4 vCPUs (AMD EPYC), summing to 6.3 min.", "The learned potential PET-OMat, finite-difference Hessian to precondition DFT's relaxation (6 atoms): 12 s on 4 vCPUs (AMD EPYC).", "VASP, LAK relaxation (6 atoms, 6×6×6 k-mesh, 3 steps): 3.1 min on 4 vCPUs (AMD EPYC).", "VASP, LAK single point with band energies (6 atoms, 432 k-points, bands at 45 k-points): 3.0 min on 4 vCPUs (AMD EPYC).", "Together these used 50 vCPU-minutes."]}}